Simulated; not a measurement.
{"formula": "PdIn", "space_group": "P2_13", "property": "optical response and colour of a metal", "method": {"name": "r²SCAN", "program": "dft", "known_error": "In our tests on 21 metals, its reflectance near 633 nm missed the measured one by 4 percentage points in the median, but by 19 to 28 in copper, TiN and AuAl₂, and in an earlier test by 38 in VN."}, "notes": ["The spectrum is that of independent particles, without local fields or spin–orbit coupling. The free electrons' damping isn't calculated, but taken as 0.1 eV. The transitions between bands are smeared by 0.1 eV, and their lifetimes, which would smooth peaks and dips, are left out.", "A reflectance is a flat surface's at normal incidence, and the colour is that of its mirror reflection in daylight. They and ε are means over polarisations. The film is free-standing and has that mean ε, and the sunlight is AM1.5G. The sphere is far smaller than the wavelength, and a value for a range is a mean over photon energy.", "The lowest plasmon is taken as the first energy at which ε₁ rises through zero with an ε₂ under 2, or under 5 if that zero is sharp. The strongest peak of energy loss can lie far higher. Over 8 eV ε₁ often grazes zero, so the plasmon can be many eV wide, and another zero could have counted. Its energy hasn't been tested against measurement."], "values": {"unscreened_plasma_energy_of_free_electrons_eV": 5.39, "lowest_plasmon_eV": 11.63, "interband_onset_eV": null, "reflectance_percent": {"450 nm": 51, "550 nm": 61, "633 nm": 64, "650 nm": 64}, "permittivity_at_633_nm": {"ε1": -8.8, "ε2": 21}, "interband_ε2": {"0.5 eV": 70, "0.75 eV": 21, "1 eV": 19, "1.25 eV": 29, "1.5 eV": 30, "2 eV": 20, "3 eV": 12, "5 eV": 6.1}, "plasmonic_quality_−ε1/ε2_at_633_nm": 0.42, "colour_CIELAB": {"L*": 82, "a*": -2, "b*": 9, "C*": 9}, "sunlight_absorbed_by_an_opaque_piece_percent": 37, "daylight_through_a_10_nm_film_percent": 25, "absorption_of_a_small_sphere_in_water_um2_per_um3": {"400 to 700 nm": 18, "700 to 1350 nm": 5.1}, "mean_interband_ε2_from_800_to_2500_nm": 28}, "structure": {"cell": {"a": 5.229}, "sites": [["Pd", "4a", 0.1036, 0.1036, 0.1036], ["In", "4a", 0.4074, 0.4074, 0.4074]], "relaxed_in": "r²SCAN", "starting_structure": "a calculated one from the Alexandria database"}, "ground_state": {"method": "r²SCAN", "program": "dft", "energy_above_hull_meV_per_atom": 0, "magnetic_order": "none"}, "notes_on_the_results": {"notes": ["With the transitions between bands, the lowest plasmon lies at 11.63 eV, where the mean ε₁ rises through zero and ε₂, with the free electrons' part, is 1.5.", "Up to 8 eV, the mean ε₂ of the transitions between bands has a local peak of 32 at 1.4 eV. It is already over 1 at 0.3 eV, the lowest energy that is looked at, so no onset is given. A clear window, in which it stays under 1 just above the plasmon, is looked for only where the plasmon lies under 5 eV.", "The absorption of a small sphere of it in water has no strong, clear peak between 0.5 and 5 eV, but rises to 70 μm² per μm³ by 5 eV. The sphere's plasmon needs ε₁ near −3.5 and a small ε₂."]}, "run_times": {"this_property": ["r²SCAN single point with independent-particle optics (8 atoms, 432 k-points, 127 bands, k·p interpolation between the k-points): 65 s on 4 vCPUs (AMD EPYC)."]}}